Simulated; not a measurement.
{"material": "amorphous SiO₂/largely crystalline HfO₂ with an oxide layer of 75% Pr and 25% P", "family": "dipole layers between amorphous silica and largely crystalline hafnia", "design": {"dopant": "Pr", "codopant": "P", "share": 25}, "added_cations_1e14_per_cm2": {"P": 1.81, "Pr": 5.44}, "method": "Learned potentials made this structure. NEP89 quenched the two films, and PET-MAD relaxed them, and then, with every mass set to 25 u, melted the middle of the stack at 5000 K, held it at 3200 K for 4.5 ps, cooled it to 1400 K in 9 ps and then to 100 K, and relaxed it. r²SCAN in our DFT code at 500 eV (PAW, Γ point, dipole correction) then relaxed it for up to 12 steps, towards 0.12 eV/Å. Atoms tagged 0 stayed where the potentials put them, and those tagged 2 moved as one body. The undoped stacks' and crystalline oxides' values were calculated beforehand in our DFT code, with the same PAW files. A threshold shift is the vacuum step of a blank, which is the same stack with a layer of HfO₂, less this stack's. The learned potential is poor for open 4f shells, so it melted La in place of Pr, and only the DFT relaxation tells the two apart. There Pr is trivalent, with its 4f electrons held in the core, so their levels are left out of the gap. In trials with P alone, no chain of bonds joined the silica to the hafnia in 3 of 16 cells. The shift of such a cell is that of two separate faces with the oxide between them, and not of a bonded gate stack.", "check_against_measurements": "This method missed its check: for six elements, differences between mean shifts were 0.32 V off, where 0.25 was allowed and predicting no change gives 0.44. That supports a large change's direction, and not its size. The other quantities are unchecked. No measured shift was compared for P. No measured shift was compared for Pr.", "limits": "There is no silicon channel, gate metal or fixed charge, and the layer was put at the interface by hand. The potentials have no explicit long-range electrostatics. PET-MAD's energies favour large dipoles more than r²SCAN's do, so it probably exaggerates differences between layers. The slab's free faces can set its gap. The melt's height is fixed by an assumed volume for each oxide, which the added thickness mostly repeats.", "note": "This is one small glass. Its step scatters from glass to glass by 0.6 to 1.2 V, depending on the layer, so only the mean of many is a prediction. A state's shares are as our DFT code divides it among the atoms, and another division would give other shares.", "caution": "Some of these results are doubtful; see the notes after them.", "zero_of_the_shifts": "The blank only adds HfO₂ to HfO₂, which should shift nothing, yet its vacuum step lies 0.26 ± 0.05 V from that of the stack with no layer, for an unknown cause. So the zero of these shifts is unsure by about that much, and those from the blank were mostly more negative than the measured ones.", "threshold_shift_of_all_cells_V": {"mean": -0.484, "standard_error": 0.085, "cells": 127, "mean_from_the_stack_with_no_layer": -0.223}, "r2SCAN": {"vacuum_step_hafnia_less_silica_eV": -1.553, "slab_gap_eV": 4.044, "highest_filled_state_shares": {"Si": 0.04, "O": 0.96, "Hf": 0.0, "Pr": 0.01, "P": 0.0}, "lowest_empty_state_shares": {"Si": 0.0, "O": 0.38, "Hf": 0.58, "Pr": 0.03, "P": 0.0}, "threshold_shift_V": 0.592, "largest_force_left_eV_per_angstrom": 0.422, "dopants": {"P": {"effective_coordination_number": 3.93, "oxygen_bond_angstrom": 1.534, "share_of_its_oxygens_on_Si": 0.12, "share_of_its_oxygens_on_Hf": 0.38}, "Pr": {"effective_coordination_number": 5.82, "oxygen_bond_angstrom": 2.448, "share_of_its_oxygens_on_Si": 0.3, "share_of_its_oxygens_on_Hf": 0.67}}, "Si_O_Si_bridges": 43, "oxygens_on_one_Si": 10, "O_O_bonds": 0}, "structure_from_the_learned_potentials": {"cell_angstrom": [10.5, 10.5, 30.0], "elements": "Si O Si O O Si Si O Si O O O O Si O Si O O O O Si O Si O O Si Si Si O O O O Si O O Si O O O Si O O O Si O Si O O O O O O O Si Si O O O O O O O Si Si Si O Si O O Si O O Hf Hf Hf Hf Hf O O O Hf Hf O Hf Hf O O O O O O Hf O O O O O O Hf Hf O Hf O O O O O O Hf O O O Hf O Hf O Hf Hf O O O O O Hf O Hf O O O O O Hf Hf O Hf Hf O O O O O O O O O O O Pr O O Pr O P Pr O O Pr Pr O O O P O Pr O O", "tags": "1111001010010000000001011110000101010010101000101011001100011111111100112221222221112211211212121111121211121212221211212212121212211221211121221111111111111111111111", "positions_angstrom": [[6.881, 4.746, 9.251], [3.125, 1.458, 12.677], [7.054, 0.348, 14.015], [1.813, 9.783, 12.982], [0.617, 8.298, 5.974], [5.634, 7.336, 8.655], [4.604, 3.365, 10.955], [6.863, 6.361, 9.104], [1.268, 9.149, 14.34], [8.092, 10.269, 8.05], [0.619, 5.64, 6.11], [5.1, 7.955, 10.021], [3.835, 1.949, 5.484], [0.667, 4.243, 6.94], [4.625, 6.351, 7.829], [8.202, 0.136, 6.456], [4.425, 3.103, 7.725], [7.179, 9.641, 5.644], [0.771, 4.534, 8.538], [8.822, 2.155, 8.684], [4.677, 1.736, 8.564], [5.503, 4.222, 9.906], [8.435, 2.931, 7.318], [2.59, 8.576, 9.704], [5.464, 0.418, 13.583], [4.58, 1.779, 13.37], [2.593, 0.154, 11.881], [1.352, 7.004, 6.57], [7.817, 1.752, 6.333], [5.42, 7.312, 5.482], [9.778, 3.491, 6.618], [0.011, 8.666, 10.316], [3.579, 0.453, 6.127], [6.529, 6.504, 13.497], [2.006, 3.444, 6.507], [3.746, 8.322, 10.798], [9.753, 10.49, 5.976], [1.272, 7.04, 8.203], [3.578, 7.173, 11.992], [5.799, 8.831, 6.049], [3.924, 9.733, 11.57], [2.869, 7.014, 6.021], [7.205, 0.658, 15.647], [7.788, 0.97, 9.099], [6.238, 1.427, 8.888], [0.658, 9.84, 6.472], [7.91, 4.34, 10.391], [2.009, 0.063, 5.917], [10.148, 5.618, 10.513], [0.725, 9.852, 8.081], [8.072, 0.791, 10.686], [9.904, 0.348, 12.393], [3.978, 0.544, 7.705], [3.627, 3.347, 6.33], [2.709, 5.745, 11.85], [1.688, 0.286, 10.53], [5.976, 8.555, 7.642], [4.214, 4.76, 5.731], [7.401, 4.099, 7.841], [4.383, 2.312, 14.888], [1.71, 5.6, 13.077], [4.028, 2.126, 10.025], [9.173, 4.557, 11.316], [0.882, 5.899, 9.396], [8.892, 1.496, 11.998], [5.336, 2.71, 12.257], [1.199, 9.468, 9.618], [2.138, 5.977, 10.355], [4.566, 9.791, 5.566], [4.319, 6.324, 6.226], [0.748, 10.254, 15.434], [3.582, 4.4, 11.647], [6.945, 4.401, 22.986], [9.532, 2.648, 24.084], [4.282, 9.65, 24.077], [2.838, 2.644, 20.331], [9.534, 9.648, 24.082], [8.385, 0.902, 24.51], [5.536, 6.149, 22.501], [2.814, 6.15, 22.697], [1.698, 4.401, 22.988], [2.754, 6.335, 20.221], [1.893, 2.762, 18.548], [0.582, 4.36, 18.273], [9.531, 6.147, 24.084], [5.576, 4.404, 24.461], [7.739, 2.55, 18.824], [6.855, 8.048, 16.648], [0.326, 7.903, 24.45], [3.715, 5.909, 18.43], [4.588, 9.836, 16.252], [1.698, 7.901, 22.981], [2.822, 9.526, 19.582], [8.384, 4.401, 24.512], [7.798, 1.572, 13.221], [0.325, 4.396, 24.458], [4.524, 3.744, 19.914], [6.769, 5.235, 17.489], [10.011, 6.6, 20.395], [9.979, 9.642, 16.903], [9.967, 7.724, 16.824], [6.947, 7.896, 22.982], [4.3, 1.149, 20.383], [2.811, 2.653, 22.7], [7.061, 0.973, 20.894], [4.254, 3.831, 17.056], [8.574, 6.231, 14.951], [0.287, 2.643, 22.502], [4.505, 9.532, 20.492], [8.066, 6.147, 22.69], [4.329, 7.472, 20.551], [5.532, 2.659, 22.501], [6.948, 0.901, 22.982], [2.811, 9.652, 22.689], [8.238, 6.506, 17.031], [5.574, 0.902, 24.449], [6.364, 9.952, 17.163], [0.89, 9.857, 20.175], [8.385, 7.894, 24.51], [8.524, 6.458, 19.093], [8.061, 2.653, 22.696], [3.135, 7.905, 24.508], [7.116, 4.023, 20.848], [4.282, 2.652, 24.087], [0.696, 10.193, 18.236], [1.696, 0.901, 22.983], [5.984, 9.622, 19.162], [3.135, 0.899, 24.508], [2.114, 4.503, 20.883], [0.284, 9.652, 22.497], [5.576, 7.901, 24.453], [8.0, 9.731, 20.095], [5.885, 2.319, 19.79], [3.134, 4.404, 24.518], [4.283, 6.151, 24.086], [8.805, 2.606, 20.495], [5.534, 9.647, 22.494], [1.679, 1.054, 20.933], [9.549, 0.705, 20.354], [5.459, 1.516, 17.841], [0.291, 6.146, 22.504], [1.457, 7.754, 20.907], [0.325, 0.896, 24.456], [8.058, 9.648, 22.7], [0.006, 8.185, 13.943], [7.222, 4.21, 14.372], [0.962, 6.177, 19.068], [3.408, 1.351, 16.756], [7.487, 9.358, 13.666], [4.165, 6.109, 15.951], [4.804, 7.976, 14.7], [8.314, 9.994, 18.061], [7.654, 5.571, 13.878], [0.69, 6.2, 15.01], [9.763, 4.83, 16.932], [9.534, 3.018, 11.753], [6.611, 3.204, 16.424], [9.166, 8.719, 12.126], [9.7, 8.558, 20.183], [2.055, 5.008, 16.794], [9.963, 4.168, 19.97], [3.597, 5.205, 17.029], [2.369, 8.118, 14.96], [6.224, 6.0, 19.812], [7.115, 8.035, 20.906], [8.72, 5.437, 12.663]]}, "structure_after_r2SCAN": {"cell_angstrom": [10.5, 10.5, 30.0], "elements": "Si O Si O O Si Si O Si O O O O Si O Si O O O O Si O Si O O Si Si Si O O O O Si O O Si O O O Si O O O Si O Si O O O O O O O Si Si O O O O O O O Si Si Si O Si O O Si O O Hf Hf Hf Hf Hf O O O Hf Hf O Hf Hf O O O O O O Hf O O O O O O Hf Hf O Hf O O O O O O Hf O O O Hf O Hf O Hf Hf O O O O O Hf O Hf O O O O O Hf Hf O Hf Hf O O O O O O O O O O O Pr O O Pr O P Pr O O Pr Pr O O O P O Pr O O", "tags": "1111001010010000000001011110000101010010101000101011001100011111111100112221222221112211211212121111121211121212221211212212121212211221211121221111111111111111111111", "positions_angstrom": [[6.904, 4.753, 9.257], [3.116, 1.407, 12.69], [7.147, 0.503, 13.84], [1.746, 9.684, 12.692], [0.617, 8.298, 5.974], [5.634, 7.336, 8.655], [4.612, 3.378, 10.974], [6.863, 6.361, 9.104], [1.744, 9.376, 14.286], [8.092, 10.269, 8.05], [0.619, 5.64, 6.11], [5.131, 7.993, 10.005], [3.835, 1.949, 5.484], [0.667, 4.243, 6.94], [4.625, 6.351, 7.829], [8.202, 0.136, 6.456], [4.425, 3.103, 7.725], [7.179, 9.641, 5.644], [0.771, 4.534, 8.538], [8.822, 2.155, 8.684], [4.677, 1.736, 8.564], [5.544, 4.208, 9.935], [8.435, 2.931, 7.318], [2.592, 8.591, 9.693], [5.532, 0.44, 13.507], [4.558, 1.77, 13.398], [2.632, 0.194, 11.748], [1.352, 7.004, 6.57], [7.817, 1.752, 6.333], [5.42, 7.312, 5.482], [9.778, 3.491, 6.618], [0.025, 8.75, 10.34], [3.579, 0.453, 6.127], [6.91, 6.665, 13.441], [2.006, 3.444, 6.507], [3.773, 8.359, 10.76], [9.753, 10.49, 5.976], [1.272, 7.04, 8.203], [3.631, 7.206, 11.929], [5.799, 8.831, 6.049], [3.984, 9.793, 11.488], [2.869, 7.014, 6.021], [7.421, 0.876, 15.427], [7.788, 0.97, 9.099], [6.238, 1.427, 8.888], [0.658, 9.84, 6.472], [7.966, 4.388, 10.377], [2.009, 0.063, 5.917], [10.21, 5.711, 10.42], [0.725, 9.852, 8.081], [8.177, 0.791, 10.658], [10.018, 0.55, 12.45], [3.978, 0.544, 7.705], [3.627, 3.347, 6.33], [2.75, 5.796, 11.79], [1.744, 0.369, 10.4], [5.976, 8.555, 7.642], [4.214, 4.76, 5.731], [7.401, 4.099, 7.841], [4.383, 2.223, 14.92], [1.668, 5.74, 12.948], [4.037, 2.136, 10.037], [9.293, 4.618, 11.206], [0.947, 5.905, 9.358], [8.984, 1.606, 11.892], [5.304, 2.722, 12.293], [1.211, 9.499, 9.598], [2.241, 5.944, 10.266], [4.566, 9.791, 5.566], [4.319, 6.324, 6.226], [1.669, 10.598, 15.362], [3.616, 4.436, 11.682], [7.57, 4.6, 22.66], [10.158, 2.846, 23.759], [4.907, 9.849, 23.751], [3.411, 2.846, 20.054], [10.16, 9.846, 23.756], [9.011, 1.1, 24.184], [6.161, 6.347, 22.176], [3.44, 6.348, 22.371], [2.324, 4.6, 22.663], [3.306, 6.547, 19.931], [2.452, 2.878, 18.276], [1.179, 4.51, 18.012], [10.157, 6.345, 23.758], [6.201, 4.602, 24.135], [8.239, 2.701, 18.491], [7.406, 8.206, 16.48], [0.951, 8.101, 24.125], [4.316, 6.204, 18.175], [5.044, 9.776, 16.192], [2.324, 8.1, 22.655], [3.429, 9.899, 19.07], [9.01, 4.6, 24.187], [7.812, 1.74, 13.024], [0.95, 4.595, 24.132], [5.095, 3.952, 19.65], [7.275, 5.368, 17.323], [10.521, 6.793, 20.098], [10.49, 9.709, 16.575], [10.462, 7.838, 16.883], [7.573, 8.094, 22.656], [4.872, 1.354, 20.263], [3.437, 2.851, 22.375], [7.687, 1.176, 20.591], [4.789, 4.111, 16.847], [9.046, 6.425, 14.762], [0.912, 2.842, 22.177], [4.998, 9.751, 20.212], [8.691, 6.345, 22.365], [4.863, 7.722, 20.286], [6.158, 2.857, 22.175], [7.574, 1.099, 22.657], [3.437, 9.85, 22.363], [8.685, 6.64, 16.851], [6.2, 1.101, 24.124], [6.814, 10.121, 16.984], [1.448, 10.078, 19.818], [9.011, 8.092, 24.184], [9.008, 6.568, 18.902], [8.686, 2.851, 22.37], [3.76, 8.103, 24.182], [7.707, 4.206, 20.541], [4.908, 2.851, 23.761], [1.207, 10.438, 17.884], [2.321, 1.099, 22.657], [6.555, 9.798, 18.991], [3.76, 1.098, 24.182], [2.677, 4.691, 20.566], [0.909, 9.85, 22.171], [6.201, 8.1, 24.128], [8.584, 9.9, 19.789], [6.42, 2.486, 19.552], [3.76, 4.602, 24.192], [4.909, 6.35, 23.761], [9.346, 2.774, 20.129], [6.16, 9.845, 22.168], [2.267, 1.23, 20.619], [10.139, 0.87, 20.01], [5.89, 1.592, 17.712], [0.916, 6.344, 22.178], [2.108, 8.046, 20.576], [0.951, 1.094, 24.131], [8.683, 9.846, 22.374], [0.23, 8.716, 14.495], [7.619, 4.39, 14.343], [1.503, 6.343, 18.842], [3.534, 0.994, 16.827], [7.584, 9.494, 13.528], [4.704, 6.349, 15.677], [5.323, 8.195, 14.44], [8.863, 10.16, 17.731], [8.032, 5.725, 13.792], [1.124, 6.411, 15.041], [10.381, 5.015, 16.679], [9.677, 3.082, 11.604], [6.857, 3.294, 16.261], [9.585, 8.862, 12.39], [10.298, 8.743, 19.845], [2.615, 5.298, 16.601], [10.531, 4.296, 19.659], [4.169, 5.476, 16.783], [2.822, 8.254, 14.676], [6.727, 6.158, 19.557], [7.758, 8.187, 20.606], [8.963, 5.528, 12.534]]}, "notes_on_the_results": {"known_limit": "Where our DFT code holds a lanthanide's 4f shell in the core, it uses pslibrary's PAW files with an added f projector. That projector was set by agreement with VASP, so a repeat in VASP isn't wholly independent. "}, "run_times": ["melt and quench of 2 cells with the learned potential PET-MAD, 64 runs (166 atoms): 2,110 to 5,185 s each on 4 vCPUs (AMD EPYC, Intel Xeon).", "r²SCAN relaxation in our DFT code, 127 runs (166 atoms): 153 to 1,042 s each on 16 vCPUs (AMD EPYC, Intel Xeon).", "HSE06 single point in our DFT code, 4 runs (166 atoms): 473 to 722 s each on 16 vCPUs (AMD EPYC)."]}